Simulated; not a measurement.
{"formula": "Th2N3H", "space_group": "P3m1", "property": "band gap", "method": {"name": "HSE06, without phonons or spin–orbit coupling, but for the values that name the coupling", "program": "dft", "known_error": "In our tests on 150 semiconductors to which it gave 1 to 4 eV, HSE06 missed the measured gap by 0.3 eV on average, and was up to about 1 eV too narrow in ionic ones."}, "notes": ["The change that spin–orbit coupling makes to the gap is from HSE06 made self-consistent with it.", "In our tests on 16 gaps under 4 eV, HSE06 with the coupling was 0.2 eV narrower than measured on average, and it can be 1 eV narrower in an ionic crystal."], "values": {"band_gap_eV": 2.5, "gap_type": "indirect, but nearly direct", "valence_top_at": "K", "conduction_bottom_at": "Γ", "least_direct_gap_eV": 2.52, "least_direct_gap_at": "K", "band_gap_with_spin_orbit_eV": 2.39, "gap_type_with_spin_orbit": "direct, or nearly so", "least_direct_gap_with_spin_orbit_eV": 2.39}, "structure": {"cell": {"a": 4.016, "c": 6.156}, "sites": [["Th", "1a", 0, 0, 0], ["Th", "1b", "1/3", "2/3", 0.4784], ["N", "1a", 0, 0, 0.3745], ["N", "1b", "1/3", "2/3", 0.0798], ["N", "1c", "2/3", "1/3", 0.7132], ["H", "1c", "2/3", "1/3", 0.8796]], "relaxed_in": "r²SCAN", "starting_structure": "a calculated one from the Materials Project"}, "ground_state": {"method": "r²SCAN", "program": "dft", "energy_above_hull_meV_per_atom": 24, "band_gap_eV": 1.78, "band_gap_with_spin_orbit_eV": 1.68, "magnetic_order": "none"}, "run_times": {"this_property": ["HSE06 single point (6 atoms, 144 k-points): 19 s on 16 vCPUs (Intel Xeon).", "HSE06 single point with band energies (6 atoms, 48 k-points, bands at 1 k-point): 13 s on 16 vCPUs (Intel Xeon).", "HSE06+SOC single point with band energies (6 atoms, 48 k-points, bands at 1 k-point): 22 s on 16 vCPUs (AMD EPYC).", "Together these used 14 vCPU-minutes."]}}